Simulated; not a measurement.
{"formula": "LaY2Te4", "space_group": "Cmcm", "property": "relaxed structure and formation energy", "method": {"name": "r²SCAN+rVV10", "program": "dft"}, "notes": ["A learned potential took the relaxation's first steps, and DFT finished it. No distortion of lower symmetry was looked for, except any that an order of spins or orbitals brings, so the crystal may be unstable against one.", "The values with spin–orbit coupling rest on a further run, with no atom moved. All the others leave it out.", "The hull is built from a list of measured and predicted phases of these elements, in the same method. Most of those were relaxed by a learned potential and then loosely by DFT, which in a few left the potential's cell as it was.", "In our tests the cohesive energies of 22 transition metals missed by 0.4 eV per atom on average, and a compound carries its elements' errors in proportion.", "The states at the Fermi level are averaged over about 0.1 eV.", "A label such as Te1 counts that element's sites, in the structure's order.", "The formation energy is relative to double hcp La, hcp Y (ferromagnetic in r²SCAN+rVV10, unlike the real metal; the moments lower that metal by about 40 meV per Y atom) and trigonal Te.", "Our list of phases has no other structure of this formula, so none was compared."], "values": {"formation_energy_eV_per_atom": -1.727, "energy_above_hull_meV_per_atom": 20, "cohesive_energy_eV_per_atom": 5.0, "band_gap_eV": 0.0, "states_at_fermi_level_per_eV_per_atom": 0.4, "unenhanced_sommerfeld_coefficient_mJ_per_K2_per_mol_of_atoms": 0.95, "density_g_per_cm3": 5.93, "volume_Å3_per_atom": 33.06, "magnetic_order": "none", "formation_energy_with_spin_orbit_eV_per_atom": -1.719, "band_gap_with_spin_orbit_eV": 0.0, "states_at_fermi_level_with_spin_orbit_per_eV_per_atom": 0.4, "dimensions_of_bonding": 3, "is_polar": false, "nearest_neighbours_Å": {"Y–Te": 3.01, "La–Te": 3.22}, "neighbours": {"La": "8 Te (2 at 3.22, 4 at 3.27 and 2 at 4.11 Å) [1 more Te at 4.78 Å]", "Y": "6 Te (1 at 3.01, 2 at 3.04 and 3 at 3.08 Å) [YTe₆ octahedron]", "Te1": "4 Y at 3.04 Å and 2 La at 4.11 Å", "Te2": "2 Y at 3.01 Å and 2 La at 3.22 Å", "Te3": "3 Y at 3.08 Å and 2 La at 3.27 Å"}, "lowest_mixture_of_other_formulas": [{"formula": "Y5Te6", "space_group": "C2/m", "share_of_atoms": 0.393, "formation_energy_eV_per_atom": -1.663, "structure_is_from": "Alexandria"}, {"formula": "La2Te3", "space_group": "Pnma", "share_of_atoms": 0.357, "formation_energy_eV_per_atom": -1.885, "structure_is_by_analogy": true}, {"formula": "Y3Te4", "space_group": "C2/m", "share_of_atoms": 0.25, "formation_energy_eV_per_atom": -1.682, "structure_is_by_analogy": true}], "energy_above_that_mixture_meV_per_atom": 20}, "structure": {"cell": {"a": 4.342, "b": 14.316, "c": 14.895}, "sites": [["La", "4c", 0, 0.121, 0.25], ["Y", "8f", 0, 0.3683, 0.0654], ["Te", "4a", 0, 0, 0], ["Te", "4c", 0, 0.4547, 0.25], ["Te", "8f", 0, 0.2736, 0.6205]], "relaxed_in": "r²SCAN+rVV10", "before_relaxation": {"source": "a calculated one from the Alexandria database", "space_group": "Cmcm", "cell": {"a": 4.364, "b": 14.372, "c": 15.002}, "sites": [["La", "4c", 0, 0.122, 0.25], ["Y", "8f", 0, 0.3685, 0.0656], ["Te", "4a", 0, 0, 0], ["Te", "4c", 0, 0.4561, 0.25], ["Te", "8f", 0, 0.2739, 0.6208]]}}, "notes_on_the_results": {"notes": ["Through its 8 Te, La shares faces with 2 La, edges with 10 Y, and corners with 2 La and 4 Y. Through its 6 Te, Y shares edges with 5 La and 5 Y, and corners with 2 La and 3 Y (Y–Te–Y 132 to 180°).", "The relaxed crystal is itself among the listed phases, one from Alexandria.", "No lower state came from starting with parallel or opposed spins."], "on_the_method": {"known_error": "On compounds with a large volume per atom in our tests, it missed measured formation enthalpies by 0.06 eV per atom and volumes by 1.7% on average. Its competing phases and elements may have used any of our builds. Put on one zero, their energies agreed within 0.13 meV per atom in nine of ten, but about one magnetic run in fifty ended in another state."}}, "run_times": {"relaxation_and_ground_state": ["The learned potential PET-MAD, first guess at the structure, which DFT may not use (14 atoms): 10 s on 4 vCPUs (Intel Xeon).", "r²SCAN+rVV10 single point, 2 runs (14 atoms): 14 s (80 k-points, light settings) and 23 s (24 k-points, spin-polarised) on 4 vCPUs (AMD EPYC).", "r²SCAN+rVV10 single point, 10 runs: from 6 s (14 atoms, 96 k-points, light settings) to 41 s (28 atoms, 48 k-points, spin-polarised, light settings) on 16 vCPUs, summing to 3.3 min.", "r²SCAN+rVV10 relaxation (14 atoms, 80 k-points, 5 steps): 15 s on 16 vCPUs (AMD EPYC).", "r²SCAN+rVV10 single point with band energies (14 atoms, 96 k-points, bands at 118 k-points): 22 s on 16 vCPUs (AMD EPYC).", "r²SCAN+rVV10 single point with density of states (14 atoms, 40 k-points, 320-point k-mesh for the density of states): 13 s on 16 vCPUs (AMD EPYC).", "r²SCAN+rVV10+SOC single point with density of states (14 atoms, 40 k-points, 320-point k-mesh for the density of states): 49 s on 16 vCPUs (AMD EPYC).", "Together these used 83 vCPU-minutes."]}}